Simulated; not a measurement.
{"formula": "Cs2PtI6", "space_group": "Fm-3m", "property": "Seebeck coefficient against doping and temperature", "of": {"carriers": "electrons"}, "method": {"name": "Boltzmann equation at a constant relaxation time, on r²SCAN's bands with spin–orbit coupling and without rVV10", "program": "The DFT code and BoltzTraP2 26.3.1", "known_error": "In our tests on 18 doped crystals with gaps under 1 eV in r²SCAN, it missed 76 measured coefficients by 24 μV/K in the median, and nine in ten by under 100."}, "notes": ["BoltzTraP2 interpolated the bands from 61 k-points that symmetry leaves distinct, and misses further points near the edges by about 1 meV.", "The undoped values hang on the gap, and the coefficient above all on the assumption that electrons and holes have the same relaxation time. At 300 K they hold only for a perfect crystal, since a real one's defects can outnumber so few carriers.", "Each mass is that of one parabolic band with as many electrons and the same conductivity or Seebeck coefficient. Those are of the electrons alone, and count the undoped crystal's own among them.", "While one sign of carrier conducts, the coefficient depends on how the relaxation time changes with energy, and not on its length. The second set of values has scattering in proportion to the density of states, which in doped crystals missed measurements by more, nearly always falling short, and sometimes had the wrong sign.", "The highest power factor is sought among the dopings of 10¹⁷ to 10²¹ per cm³ that give the coefficient the carriers' own sign, and leave the Fermi level within 0.5 eV of the gap.", "Doping only moves the Fermi level in the static crystal's bands, which is crude at 10²¹ per cm³. Phonon drag and polarons are left out, and whether the crystal can be so doped or so heated isn't calculated."], "caution": "Some of these results are doubtful; see the notes after them.", "values": {"net_doping_per_cm3": [1e+18, 1e+19, 1e+20, 1e+21], "seebeck_coefficient_microvolt_per_K": {"300 K": [-465, -270, -105, -24], "600 K": [-402, -357, -175, -46], "900 K": [-217, -286, -219, -64]}, "seebeck_coefficient_with_scattering_by_density_of_states_microvolt_per_K": {"300 K": [-411, -220, -67, 5], "600 K": [-436, -303, -123, -6], "900 K": [-311, -298, -163, -20]}, "conductivity_over_relaxation_time_1e18_per_ohm_m_s": {"300 K": [0.069, 0.69, 6.5, 43], "600 K": [0.11, 0.63, 6.0, 40], "900 K": [0.7, 0.96, 5.4, 37]}, "undoped_seebeck_coefficient_microvolt_per_K": {"300 K": -441, "600 K": -268, "900 K": -205}, "undoped_seebeck_coefficient_with_scattering_by_density_of_states_microvolt_per_K": {"300 K": -742, "600 K": -431, "900 K": -312}, "undoped_conductivity_over_relaxation_time_1e18_per_ohm_m_s": {"300 K": 0.00019, "600 K": 0.072, "900 K": 0.68}, "undoped_carriers_of_each_sign_per_cm3": {"300 K": 2000000000000000.0, "600 K": 8.7e+17, "900 K": 9.4e+18}, "fermi_level_above_the_conduction_band_bottom_eV": {"300 K": [-0.07, -0.01, 0.09, 0.35], "600 K": [-0.19, -0.09, 0.06, 0.34], "900 K": [-0.19, -0.15, 0.01, 0.33]}, "conductivity_mass_in_electron_masses": {"300 K": [0.41, 0.41, 0.44, 0.66], "600 K": [0.45, 0.45, 0.47, 0.7], "900 K": [0.5, 0.5, 0.52, 0.76]}, "seebeck_mass_in_electron_masses": {"300 K": [0.8, 0.8, 0.82, 0.8], "600 K": [0.82, 0.82, 0.83, 0.77], "900 K": [0.83, 0.83, 0.83, 0.72]}, "highest_power_factor_over_relaxation_time_1e10_W_per_m_K2_s": {"300 K": 7.3, "600 K": 19, "900 K": 29}, "doping_at_that_power_factor_per_cm3": {"300 K": 6e+19, "600 K": 2e+20, "900 K": 2e+20}, "seebeck_coefficient_at_that_power_factor_microvolt_per_K": {"300 K": -138, "600 K": -146, "900 K": -158}, "gap_of_these_bands_eV": 0.5}, "structure": {"cell": {"a": 11.329}, "sites": [["Cs", "8c", 0.25, 0.25, 0.25], ["Pt", "4a", 0, 0, 0], ["I", "24e", 0.2378, 0, 0]], "relaxed_in": "r²SCAN+rVV10", "starting_structure": "a measured one from the Crystallography Open Database"}, "ground_state": {"method": "r²SCAN+rVV10", "program": "dft", "energy_above_hull_meV_per_atom": 0, "magnetic_order": "none"}, "notes_on_the_results": {"notes": ["The undoped crystal's own electrons and holes change the coefficient by 10 μV/K or more up to 10¹⁸ per cm³ at 600 K and up to 10¹⁹ at 900 K, and the second set's often at heavier doping and lower temperature too. Those values hang on the gap, and on giving electrons and holes the same relaxation time. r²SCAN usually makes a gap too narrow. HSE06 gives these bands a gap of 1.04 eV.", "The bands have a gap of 0.50 eV, against a gap of 0.59 eV without spin–orbit coupling.", "Within 0.3 eV of their bottom, the conduction bands have minima at X (3 valleys). Valleys with a barrier of under 15 meV between them count as one.", "The remaining notes are on the crystal's structure and ground state.", "Learned potentials relaxed some other structures of this formula and put them higher, and DFT didn't calculate them, so one may still be lower.", "In our tests on compounds of Rh, Ir, Pd, Pt or Au with oxygen or a halogen, so narrow a gap in r²SCAN+rVV10 was typically 45 to 65% narrower than HSE06's, which may itself be too wide."]}, "run_times": {"this_property": ["r²SCAN single point, 2 runs (9 atoms): 7 s (3×3×3 k-mesh) and 10 s (5×5×5 k-mesh) on 4 vCPUs (AMD EPYC).", "r²SCAN single point with band energies, 3 runs (9 atoms, 4×4×4 k-mesh): from 11 s (bands at 11 k-points) to 18 s (bands at 33 k-points) on 4 vCPUs (AMD EPYC), summing to 41 s.", "r²SCAN+SOC single point with band energies, 3 runs (9 atoms, 4×4×4 k-mesh): from 10 s (bands at 10 k-points) to 21 s (bands at 57 k-points) on 16 vCPUs (AMD EPYC), summing to 45 s.", "BoltzTraP2, band interpolation and Boltzmann transport (9 atoms, 9 bands, 61 irreducible k-points): 5 s on 4 vCPUs (AMD EPYC).", "BoltzTraP2, band interpolation and search for valleys (9 atoms, 9 bands, 61 irreducible k-points): 3 s on 4 vCPUs (AMD EPYC).", "Together these used 16 vCPU-minutes."]}}